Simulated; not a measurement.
{"formula": "Zr2Pt2GaSb", "space_group": "I-42d", "property": "lattice thermal conductivity", "of": {"temperature_K": 600}, "method": {"name": "the phonons' Boltzmann equation with three-phonon, four-phonon and isotope scattering, and wave-like tunnelling between branches, on forces from r²SCAN", "program": "The DFT code, phono3py 4.13 and FourPhonon 1.3, with our own scripts for the force constants", "known_error": "In our test of r²SCAN near 300 K on 44 crystals that are bonded in three dimensions, it lay typically 13% above single crystals' measured values and 50% above polycrystals', and one in ten was off by a factor of 2."}, "notes": ["The crystal is taken as perfectly ordered, and any mixing of its elements on one kind of site, as in a solid solution, would usually lower the conductivity, and greatly if their masses differ widely.", "The conductivity is a mean over directions, for the perfect lattice as it is at 0 K, whether or not that survives to this temperature.", "The force constants were fitted to the forces in 118 randomly displaced supercells, with Born charges found by perturbation theory with r²SCAN.", "The strongest bonds set the cubic forces' share, which says little of a loosely held atom.", "The carriers' medians are weighted by the heat that each mode carries, and that of the free path needn't be the product of the other two. These medians follow whichever modes still carry the heat, so more scattering can raise them.", "Branches are counted from the lowest at each wavevector.", "The phonons' mesh has 810 wavevectors, and a listed mode's share of the heat is that of all its equivalent wavevectors together. The modes nearest Γ also stand for the longer waves that the mesh misses, so their shares, and those of the lowest frequencies, depend on the mesh.", "Tunnelling between branches is in the conductivity, and is left out of the shares of the heat and of the medians.", "Wavevectors q are in the reciprocal axes of the conventional cell.", "The values leave out spin–orbit coupling.", "The remaining notes are on the crystal's structure and ground state.", "In an intermetallic compound, boride, carbide or silicide of a transition metal, the gap in r²SCAN can be too wide as well as too narrow.", "With spin–orbit coupling a gap in r²SCAN is usually too narrow, so it needn't be nearer the real one than the gap without."], "structure": {"cell": {"a": 6.292, "c": 12.567}, "sites": [["Zr", "8c", 0, 0, 0.2446], ["Pt", "8d", 0.2443, 0.25, 0.125], ["Ga", "4a", 0, 0, 0], ["Sb", "4b", 0, 0, 0.5]], "relaxed_in": "r²SCAN", "starting_structure": "a calculated one from the Open Quantum Materials Database"}, "values": {"conductivity_W_per_m_K": 5.9, "conductivity_by_axis_W_per_m_K": {"a": 5.9, "b": 5.9, "c": 5.9}, "isotopically_pure_conductivity_W_per_m_K": 6.0, "conductivity_in_100_nm_grains_W_per_m_K": 4.0, "conductivity_by_axis_within_one_100_nm_grain_W_per_m_K": {"a": 4.0, "b": 4.0, "c": 3.9}, "frequency_below_which_heat_is_carried_in_100_nm_grains_cm-1": {"50%": 71, "90%": 138}, "percent_of_heat_by_the_lowest_three_branches_in_100_nm_grains": 59, "lattice_thermal_diffusivity_mm2_per_s": 3.0, "isochoric_heat_capacity_MJ_per_m3_K": 1.97, "heat_carriers": {"median_free_path_nm": 32, "median_speed_km_per_s": 2.3, "median_lifetime_ps": 13, "percent_of_heat_capacity_that_carries_half_the_heat": 1.5}, "frequency_below_which_heat_is_carried_cm-1": {"50%": 56, "90%": 116}, "percent_of_heat_by_frequency_cm-1": {"0 to 20": 8, "20 to 40": 26, "40 to 60": 20, "60 to 80": 17, "80 to 100": 13, "100 to 120": 7, "120 to 140": 2, "140 to 160": 4, "over 160": 3}, "percent_of_heat_by_branch": {"1": 23, "2": 19, "3": 30, "4": 3, "5": 3, "6": 2, "7 to 36": 20}, "modes_that_carry_the_most_heat": [{"branch": 3, "at": "q = (1/9, 0, 0)", "equivalent_wavevectors": 4, "frequency_cm-1": 27, "speed_km_per_s": 4.5, "lifetime_ps": 74, "percent_of_heat": 4.3}, {"branch": 3, "at": "q = (0, 0, 1/5)", "equivalent_wavevectors": 2, "frequency_cm-1": 24, "speed_km_per_s": 4.5, "lifetime_ps": 150, "percent_of_heat": 3.8}, {"branch": 3, "at": "q = (1/9, 0, 1/5)", "equivalent_wavevectors": 8, "frequency_cm-1": 38, "speed_km_per_s": 4.6, "lifetime_ps": 33, "percent_of_heat": 3.3}, {"branch": 3, "at": "q = (1/9, 1/9, 1/5)", "equivalent_wavevectors": 8, "frequency_cm-1": 47, "speed_km_per_s": 4.6, "lifetime_ps": 22, "percent_of_heat": 1.9}, {"branch": 1, "at": "q = (1/9, 0, 1/5)", "equivalent_wavevectors": 8, "frequency_cm-1": 18, "speed_km_per_s": 2.3, "lifetime_ps": 79, "percent_of_heat": 1.9}, {"branch": 2, "at": "q = (1/9, 0, 0)", "equivalent_wavevectors": 4, "frequency_cm-1": 16, "speed_km_per_s": 2.6, "lifetime_ps": 93, "percent_of_heat": 1.8}, {"branch": 1, "at": "q = (1/9, 0, 0)", "equivalent_wavevectors": 4, "frequency_cm-1": 16, "speed_km_per_s": 2.6, "lifetime_ps": 93, "percent_of_heat": 1.8}, {"branch": 2, "at": "q = (1/9, 0, 1/5)", "equivalent_wavevectors": 8, "frequency_cm-1": 21, "speed_km_per_s": 2.6, "lifetime_ps": 53, "percent_of_heat": 1.7}], "heat_capacity_weighted_anharmonic_linewidth_percent_of_frequency": 0.93, "cubic_forces_at_classical_thermal_displacements_percent_of_harmonic": 19, "four_phonon_percent_of_heat_carrying_phonons_scattering": 8, "tunnelling_percent_of_conductivity": 6}, "ground_state": {"method": "r²SCAN", "program": "dft", "energy_above_hull_meV_per_atom": 0, "magnetic_order": "none"}, "notes_on_the_results": {"notes": ["The conductivity would be 9% higher without four-phonon scattering, and 1% lower in the relaxation-time approximation.", "Our own correction for the longest sound waves, which phono3py's mesh samples poorly, gives 10% of the conductivity.", "The grains' walls are taken to scatter every phonon. The conductivity in grains includes 0.34 W/(m K) of tunnelling, which was calculated again with the walls' scattering added to the modes' widths. The values by axis within one grain include tunnelling.", "Tunnelling isn't calculated again for the mean values without four-phonon scattering and with one isotope of each element, but is held at 0.34 W/(m K).", "By the fitted force constants, the lowest optical mode at Γ is 98 cm⁻¹, moving the atoms mostly along c, with 87% of its kinetic energy on Pt; and the lowest mode of the waves that double the cell, at the zone-boundary point q = (0, 0, 1), is 64 cm⁻¹, moving the atoms mostly perpendicular to c, with 58% of its kinetic energy on Pt, 19% on Zr and 14% on Sb. A mode can be low because its atoms are heavy, so these shares needn't show which atom is held most loosely.", "A separate calculation of its harmonic spectrum, by frozen waves, found no imaginary mode at its own wavevectors."]}, "run_times": {"this_property": ["Drawing of randomly displaced supercells: 2 s on 4 vCPUs (AMD EPYC).", "r²SCAN single point, 112 runs: from 10 s (36 atoms, 12 k-points) to 51 s (60 atoms, 16 k-points) on 16 vCPUs, summing to 37 min.", "r²SCAN single point, 10 runs (36 atoms, 9 k-points): 33 to 36 s each on 4 vCPUs (AMD EPYC), summing to 5.8 min.", "r²SCAN DFPT permittivity and Born charges with their ground state (12 atoms, 5×5×5 k-mesh, further k-points of its own for the field's response): 22 s on 16 vCPUs (AMD EPYC).", "phono3py and FourPhonon, phonon Boltzmann transport with three-phonon scattering and randomly sampled four-phonon processes, after a fit of force constants to given forces (12 atoms, 810 three-phonon q-points): 3.2 min on 16 vCPUs (AMD EPYC).", "Together these used 11 vCPU-hours."]}}